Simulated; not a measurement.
{"formula": "Ag3TaO4", "space_group": "C2/c", "property": "orbital make-up of the electronic states", "method": {"name": "r²SCAN, with Löwdin's projections of the states", "program": "our DFT code", "known_error": "In our tests on 61 crystals, our DFT code and VASP agreed within 0.05 eV on a centre and 1 point on a share nine times in ten, but another choice of orbitals often changes a share by 10 to 60% of itself, and typically moves a centre by 0.1 eV, or by 0.3 for an early metal's d and 0.7 for a metal's p."}, "notes": ["Our DFT code projects the states on free atoms' orbitals, made orthogonal by Löwdin's method, and our own script averages over energy, so counts and shares are approximate.", "A shell's centre is the mean energy of the middle 80% of its filled states, over all its element's atoms, and its marks are the means around their 10% and 90% points. Its count includes its share of the bonds, so a formally empty shell has one too.", "What a shell has below the lowest energy that is counted, as in the 2s bands of N, O and F, is left out, so its count can be short.", "Energies are from the valence-band top, and states are counted down to −12 eV. A shell may have gaps between its marks, so its centre is a mean and needn't be a level. Weight in a distant band can pull a mark far out, and the centre too.", "The shares of the highest filled and the lowest empty state are means over any states that are degenerate with them. Those within 0.3 eV can differ, since a flatter band nearby can outweigh that state.", "These states are calculated without spin–orbit coupling, which would split Ta 5d.", "The remaining notes are on the crystal's structure and ground state.", "r²SCAN puts Cu's and Ag's filled d levels too high, so such a compound's gap is typically 0.8 to 1.5 eV too narrow, and can close."], "caution": "Some of these results are doubtful; see the notes after them.", "structure": {"cell": {"a": 10.091, "b": 5.103, "c": 10.666, "beta": 115.65}, "sites": [["Ag", "4a", 0, 0, 0], ["Ag", "8f", 0.2304, 0.4526, 0.0875], ["Ta", "4e", 0, 0.5198, 0.25], ["O", "8f", 0.0866, 0.3093, 0.4085], ["O", "8f", 0.1389, 0.2704, 0.7289]], "relaxed_in": "r²SCAN", "starting_structure": "a calculated one from the Open Quantum Materials Database"}, "values": {"filled_shells": {"Ag 4d": {"electrons_per_atom": 9.8, "centre_eV": -2.74, "lower_mark_eV": -4.6, "upper_mark_eV": -1.2}, "Ta 5d": {"electrons_per_atom": 2.6, "centre_eV": -4.64, "lower_mark_eV": -5.9, "upper_mark_eV": -1.9}, "O 2p": {"electrons_per_atom": 4.9, "centre_eV": -3.86, "lower_mark_eV": -5.6, "upper_mark_eV": -1.3}}, "shares_within_0.3_eV_of_the_valence_band_top_percent": {"Ag 4d": 51, "O 2p": 42, "Ta 5d": 1, "the rest": 6}, "shares_within_0.3_eV_of_the_conduction_band_bottom_percent": {"Ag 4d": 22, "O 2p": 15, "Ta 5d": 2, "the rest": 61}, "shares_of_the_highest_filled_state_percent": {"Ag 4d": 51, "O 2p": 43, "the rest": 5}, "shares_of_the_lowest_empty_state_percent": {"Ag 4d": 26, "O 2p": 18, "the rest": 55}}, "ground_state": {"method": "r²SCAN", "program": "our DFT code", "energy_above_hull_meV_per_atom": 88, "magnetic_order": "none"}, "notes_on_the_results": {"notes": ["The rest of the states lies in shells that aren't named, such as most elements' outer s, or in no orbital, as between the atoms. At the conduction-band bottom it is so large that the named shells are a poor description. Most metals' empty p shells aren't projected on, so their neighbours' counts and shares take in part of that weight."]}, "run_times": {"this_property": ["Our DFT code, r²SCAN single point with density of states (16 atoms, 6×6×6 k-mesh, 13×13×13 k-mesh for the density of states): 83 s on 16 vCPUs (AMD EPYC)."]}}